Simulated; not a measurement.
{"formula": "Sr(N3)2", "space_group": "Fddd", "property": "the electronic and static permittivities, Born charges and optical vibrations at Γ", "method": {"name": "the dielectric response, starting from the crystal as relaxed in r²SCANh", "program": "our DFT code", "run_in": "r²SCANh", "as_run": ["Our DFT code calculated the response to a field and the vibrations at Γ by perturbation theory in r²SCANh, for the relaxed crystal. The force constants come from a coarser k-mesh than usual, and are corrected by the change that r²SCAN shows between the two."], "by_quantity": ["birefringence: r²SCANh, of the electrons alone, at long wavelengths; in size", "refractive index: r²SCANh, of the electrons alone, at long wavelengths"], "in_general": "Perturbation theory gives the electronic permittivity and, except in most magnets, the Born charges. Where it can't take the ground state's functional, another stands in. Harmonic vibrations give the ions' part. Against measurements, r²SCAN's electronic permittivity was typically 5% off (HSE06's 2%), at worst 31% high or 66% low, and the top frequency 3%. Across 120 crystals, r²SCAN's static permittivity was typically 4% off below 20, and 21% above. Our DFT code gives the electrons' response and force constants. A repeat uses VASP. Our own scripts take slopes where runs give only forces or Berry phases, impose symmetry and sum rules, find the modes, and apply Gonze and Lee's formulas."}, "notes": ["Our DFT code calculated the response to a field and the vibrations at Γ by perturbation theory in r²SCANh, for the relaxed crystal. The force constants come from a coarser k-mesh than usual, and are corrected by the change that r²SCAN shows between the two."], "values": {"electronic_permittivity": 2.78, "static_permittivity": 6.1, "refractive_index": 1.668, "birefringence": 0.35, "lowest_optical_vibration_at_Γ_in_cm⁻¹": 57, "highest_vibration_at_Γ_without_the_longitudinal_shift_in_cm⁻¹": 2209, "highest_vibration_at_Γ_with_the_longitudinal_shift_in_cm⁻¹": 2281}, "structure": {"origin_choice": 2, "cell": {"a": 6.094, "b": 11.568, "c": 11.812}, "sites": [["Sr", "8a", 0.125, 0.125, 0.125], ["N", "16g", 0.125, 0.125, 0.5003], ["N", "32h", 0.0195, 0.309, 0.9985]], "relaxed_in": "r²SCANh", "starting_structure": "a measured one from the Crystallography Open Database"}, "notes_on_the_results": {"notes": ["Electronic permittivity ε∞, with the ions held: 3.31 along a, 2.89 along b and 2.16 along c, with a mean of 2.78. Well below the gap and above the vibrations, the mean gives a refractive index of 1.668, and the birefringence is 0.350.", "Born charges in e, as means over directions: Sr +2.75 (principal values +2.26, +2.78 and +3.21), N1 +1.29 (principal values −0.02, +0.04 and +3.86), N2 −1.33 (principal values −2.82, −0.75 and −0.43).", "Static permittivity, with the ions free and the cell held: 7.71 along a, 6.07 along b and 4.53 along c, with a mean of 6.10. Of the 3.32 that the ions add to the mean, 1.35 comes from the vibration at 180 cm⁻¹ (kinetic energy 52% N and 48% Sr), 0.76 from that at 158 cm⁻¹ (67% N and 33% Sr) and 0.69 from that at 144 cm⁻¹ (55% N and 45% Sr). The polar vibrations' mean frequency, weighted by what each adds and taken over inverse squares, is 171 cm⁻¹. That leaves out those under 144 cm⁻¹, which together add only 0.03.", "Optical vibrations at Γ, without the longitudinal shift, run from 57 to 2209 cm⁻¹, and number 39. The lowest one's kinetic energy is 99% N, and the highest one's 100% N. With the field that a long polar wave brings, the highest frequency in any direction is 2281 cm⁻¹."]}, "run_times": {"this_calculation": ["Our DFT code, r²SCANh DFPT Γ-point phonons with their ground state (14 atoms, 3×3×3 k-mesh): 15 min on 16 vCPUs (Intel Xeon).", "Our DFT code, r²SCAN DFPT Γ-point phonons with their ground state, 2 runs (14 atoms): 9 s (3×3×3 k-mesh) and 9 s (45 k-points) on 16 vCPUs (AMD EPYC).", "Our DFT code, r²SCANh single point (14 atoms, 3×3×3 k-mesh): 10 s on 16 vCPUs (AMD EPYC).", "Our DFT code, r²SCANh DFPT permittivity and Born charges with their ground state (14 atoms, 3×3×3 k-mesh): 3.6 min on 16 vCPUs (AMD EPYC).", "Together these used 5.2 vCPU-hours."]}}